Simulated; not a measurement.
{"formula": "Ni", "space_group": "Fm-3m", "property": "surface energy and work function", "of": {"face": "(1 0 0)", "termination": "Ni, with Ni at 1.74 Å beneath it as cut"}, "method": {"name": "r²SCAN on a slab", "program": "dft", "known_error": "In our r²SCAN tests on four faces of Fe and Ni, work functions were 0.25 to 1.0 eV too low, and Fe's mean surface energy matched measurement; other magnets' are untested."}, "notes": ["The slab was started in the crystal's magnetic order, and no other was tried at the face.", "The surface stress is rough: in our test on one face of a metal, it went from 0.8 to 1.9 N/m with the mesh and the thickness.", "The moments are sizes, for each element's outermost atoms, however deep those lie. Each is within a sphere whose radius is about 0.4 of its atom's shortest bond, so a change in that bond at the face changes the value by that alone.", "The cut breaks 66.1 Ni–Ni (2.46 Å) bonds per nm², for the two new faces together.", "The slab is bare and stoichiometric. A learned potential (PET-OMat) chose its cut and starting positions, from which r²SCAN relaxed it. A reconstruction may have been missed, and no other thickness was tried.", "The remaining notes are on the crystal's structure and ground state.", "r²SCAN can give a metal moments that are too large, or that the real one lacks, and can choose the wrong order."], "caution": "The crystal's structure or ground state is in some doubt; see the notes after the results.", "values": {"surface_energy_J_per_m2": 2.56, "work_function_eV": 4.97, "tensile_surface_stress_averaged_over_directions_N_per_m": 2.2, "outer_atoms_move_out_from_slab_middle_A": {"Ni": -0.06}, "moment_within_spheres_of_topmost_atoms_μB": {"Ni": 0.86}, "their_moment_within_spheres_in_the_crystal_μB": {"Ni": 0.81}}, "measured": ["The measured work function is 5.15 ± 0.1 eV, at room temperature, by photoelectric yield, on a polycrystalline film (Eastman, Physical Review B, 1970).", "The measured work function is 5.22 eV, of the clean (100) face, by photoelectric measurement, on a single crystal (Farnsworth and Madden, Journal of Applied Physics, 1961).", "The measured work function is 5.36 eV, on the (111) face, on a single crystal (quoted by Tran et al., arXiv:1902.07811, 2019).", "A measured value depends on the face, and on how clean and flat the surface was.", "Measured on Ni (Fm-3m): mean surface energy 1.73 J/m².", "Measured on Ni (Fm-3m): mean surface energy 1.82 J/m².", "Measured on Ni (Fm-3m): mean surface energy 1.86 J/m².", "Measured: work function 4.84 eV (single crystal, (100) face)."], "structure": {"cell": {"a": 3.478}, "sites": [["Ni", "4a", 0, 0, 0]], "relaxed_in": "r²SCAN", "starting_structure": "a measured one from the Crystallography Open Database", "slab": {"atoms": 9, "thickness_A": 15.7, "surface_cell": {"a": 2.46, "b": 2.46, "gamma": 90.0}}}, "ground_state": {"method": "r²SCAN", "program": "dft", "energy_above_hull_meV_per_atom": 0, "magnetic_order": "ferromagnetic"}, "notes_on_the_results": {"notes": ["The remaining notes are on the crystal's structure and ground state.", "Only estimates put some other structures of this formula higher, so one may still be lower. They rest partly on a stored DFT result in the DFT code's r²SCAN, and partly on a structure that a learned potential relaxed, and DFT didn't."]}, "run_times": {"this_property": ["The learned potential PET-OMat, screening and relaxations of candidate slabs, 3 runs (at most 96 atoms): from 16 s (1 face) to 25 s (7 faces) on 16 vCPUs, summing to 61 s.", "r²SCAN relaxation in a fixed cell, 4 runs (spin-polarised, cell with vacuum): from 35 s (8 atoms, 225 k-points, 3 steps) to 15 min (26 atoms, 90 k-points, 5 steps) on 16 vCPUs (Intel Xeon), summing to 19 min.", "r²SCAN single point, 5 runs (spin-polarised): from 75 s (1 atom, 18,392 k-points) to 3.2 min (9 atoms, 484 k-points, cell with vacuum) on 4 vCPUs (Intel Xeon), summing to 11 min.", "r²SCAN single point, 3 runs (spin-polarised): from 2.9 min (13 atoms, 352 k-points, cell with vacuum) to 7.4 min (26 atoms, 176 k-points, cell with vacuum) on 16 vCPUs, summing to 13 min.", "Together these used 9.6 vCPU-hours.", "These runs were for 4 cuts of its faces together."]}}